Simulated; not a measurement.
{"material": "amorphous SiO₂/largely crystalline HfO₂ with an oxide layer of 50% Be and 50% Sn", "family": "dipole layers between amorphous silica and largely crystalline hafnia", "design": {"dopant": "Sn", "codopant": "Be", "share": 50}, "added_cations_1e14_per_cm2": {"Be": 3.63, "Sn": 3.63}, "method": "Learned potentials made this structure. NEP89 quenched the two films, and PET-MAD relaxed them, and then, with every mass set to 25 u, melted the middle of the stack at 5000 K, held it at 3200 K for 4.5 ps, cooled it to 1400 K in 9 ps and then to 100 K, and relaxed it. r²SCAN at 500 eV (PAW, Γ point, dipole correction) then relaxed it for up to 12 steps, towards 0.12 eV/Å. Atoms tagged 0 stayed where the potentials put them, and those tagged 2 moved as one body. The undoped stacks' and crystalline oxides' values were calculated beforehand in the DFT code, with the same PAW files. A threshold shift is the vacuum step of a blank, which is the same stack with a layer of HfO₂, less this stack's.", "check_against_measurements": "This method missed its check: for six elements, differences between mean shifts were 0.32 V off, where 0.25 was allowed and predicting no change gives 0.44. That supports a large change's direction, and not its size. The other quantities are unchecked. No measured shift was compared for Be. No measured shift was compared for Sn.", "limits": "There is no silicon channel, gate metal or fixed charge, and the layer was put at the interface by hand. The potentials have no explicit long-range electrostatics. PET-MAD's energies favour large dipoles more than r²SCAN's do, so it probably exaggerates differences between layers. The slab's free faces can set its gap. The melt's height is fixed by an assumed volume for each oxide, which the added thickness mostly repeats.", "note": "This is one small glass. Its step scatters from glass to glass by 0.6 to 1.2 V, depending on the layer, so only the mean of many is a prediction. A state's shares are as the DFT code divides it among the atoms, and another division would give other shares.", "zero_of_the_shifts": "The blank only adds HfO₂ to HfO₂, which should shift nothing, yet its vacuum step lies 0.26 ± 0.05 V from that of the stack with no layer, for an unknown cause. So the zero of these shifts is unsure by about that much, and those from the blank were mostly more negative than the measured ones.", "threshold_shift_of_all_cells_V": {"mean": -0.002, "standard_error": 0.074, "cells": 120, "mean_from_the_stack_with_no_layer": 0.257}, "r2SCAN": {"vacuum_step_hafnia_less_silica_eV": -2.546, "slab_gap_eV": 2.658, "highest_filled_state_shares": {"Si": 0.03, "O": 0.95, "Hf": 0.0, "Sn": 0.0, "Be": 0.02}, "lowest_empty_state_shares": {"Si": 0.02, "O": 0.58, "Hf": 0.06, "Sn": 0.33, "Be": 0.0}, "threshold_shift_V": 0.524, "largest_force_left_eV_per_angstrom": 0.339, "dopants": {"Be": {"effective_coordination_number": 3.12, "oxygen_bond_angstrom": 1.578, "share_of_its_oxygens_on_Si": 0.91, "share_of_its_oxygens_on_Hf": 0.09}, "Sn": {"effective_coordination_number": 5.18, "oxygen_bond_angstrom": 2.048, "share_of_its_oxygens_on_Si": 0.38, "share_of_its_oxygens_on_Hf": 0.56}}, "Si_O_Si_bridges": 38, "oxygens_on_one_Si": 20, "O_O_bonds": 0}, "structure_from_the_learned_potentials": {"cell_angstrom": [10.5, 10.5, 29.0], "elements": "Si O Si O Si O Si Si O O O Si O Si O O O Si O O O O Si O Si O O O O Si O O O O O O Si Si Si Si Si O O O O O Si O O O O O O O O O Si O O O Si Si O O O Si O Si O O Si Si O O Hf Hf O O Hf O Hf O O O O Hf Hf O Hf O Hf O O Hf O O O O O Hf O Hf O O O O Hf O O O O Hf O O Hf O O Hf Hf O O Hf O Hf Hf O Hf O O O Hf O O O Hf O O O O O O Hf Hf O O O Sn Sn O O Be O O O O Be O O O Sn Be Be O Sn", "tags": "01010000111111011111110110011001001011101000011110000010000101001101001012122112212112211222111221112121111122121111221112221212122122122212122211111111111111111111", "positions_angstrom": [[3.743, 9.258, 7.529], [6.103, 2.972, 10.926], [0.996, 9.025, 6.687], [3.512, 2.446, 11.234], [5.669, 6.847, 7.695], [3.729, 0.395, 7.742], [1.188, 6.043, 6.368], [9.689, 3.949, 6.136], [0.858, 10.411, 13.443], [1.633, 9.881, 10.83], [4.007, 4.218, 12.953], [8.684, 1.27, 9.615], [1.29, 7.455, 10.254], [1.258, 6.958, 11.754], [6.398, 7.084, 9.12], [6.281, 10.008, 11.971], [2.126, 5.604, 11.867], [4.134, 9.823, 16.163], [1.789, 8.093, 12.832], [8.641, 0.028, 10.664], [0.29, 6.513, 14.684], [10.323, 6.315, 12.077], [3.985, 4.706, 6.489], [0.025, 2.27, 14.99], [4.548, 5.183, 14.178], [5.349, 4.508, 5.563], [6.988, 3.467, 7.397], [8.65, 2.699, 10.442], [2.464, 2.487, 13.902], [10.188, 5.199, 8.802], [9.614, 4.097, 7.764], [0.366, 4.208, 13.201], [8.946, 6.193, 9.086], [3.477, 3.138, 6.728], [4.121, 0.909, 15.914], [4.702, 2.614, 8.809], [7.377, 4.791, 13.842], [7.764, 9.488, 11.649], [4.648, 3.229, 10.27], [4.295, 1.884, 7.425], [7.538, 3.665, 11.133], [2.595, 9.152, 6.379], [4.532, 5.652, 7.739], [8.241, 4.316, 5.431], [0.747, 9.041, 8.298], [4.243, 4.764, 10.351], [1.992, 9.766, 12.447], [7.885, 7.978, 10.96], [0.232, 4.538, 10.16], [8.18, 1.117, 6.393], [0.695, 7.567, 6.02], [9.844, 1.242, 8.402], [0.072, 10.287, 6.199], [0.232, 5.026, 5.55], [8.614, 9.332, 13.049], [2.716, 5.594, 5.964], [6.854, 4.629, 6.246], [5.634, 1.477, 6.612], [7.288, 1.22, 8.804], [7.83, 3.706, 12.75], [9.772, 1.103, 6.751], [1.07, 3.316, 14.347], [5.046, 8.304, 7.192], [3.22, 8.6, 8.922], [7.419, 5.252, 10.803], [7.697, 6.666, 10.011], [6.85, 6.189, 6.755], [1.733, 8.834, 9.568], [0.929, 5.877, 7.979], [10.278, 2.436, 5.952], [3.768, 2.514, 12.833], [7.044, 1.832, 7.307], [1.605, 10.032, 17.93], [3.118, 2.983, 21.556], [0.514, 1.189, 18.437], [1.869, 6.475, 23.143], [5.972, 4.73, 23.566], [9.666, 6.656, 17.83], [3.034, 9.954, 19.461], [0.722, 4.726, 23.569], [1.87, 2.977, 23.143], [4.269, 1.174, 19.88], [8.367, 2.977, 21.557], [7.158, 1.237, 19.382], [2.812, 9.135, 15.531], [9.781, 8.225, 22.038], [7.119, 2.978, 23.143], [4.672, 4.284, 15.519], [8.266, 2.96, 19.343], [0.725, 8.226, 23.563], [4.532, 8.229, 22.038], [5.646, 9.979, 21.753], [4.138, 4.69, 20.007], [5.618, 8.0, 17.741], [1.799, 1.236, 19.895], [0.724, 1.228, 23.566], [8.366, 6.48, 21.556], [9.593, 1.347, 19.955], [3.559, 6.397, 14.44], [8.168, 10.107, 19.5], [3.165, 4.731, 23.515], [8.363, 6.404, 19.449], [0.395, 6.474, 21.753], [4.624, 6.28, 17.84], [1.85, 8.045, 19.483], [7.384, 3.051, 17.478], [0.348, 8.401, 18.194], [9.598, 8.197, 19.897], [0.397, 2.978, 21.752], [3.116, 9.977, 21.555], [7.177, 8.346, 18.951], [9.782, 4.726, 22.04], [1.88, 4.796, 18.861], [9.894, 2.834, 17.85], [3.458, 2.706, 16.205], [2.139, 2.345, 17.652], [8.416, 1.231, 23.514], [1.868, 9.976, 23.14], [2.027, 7.4, 15.086], [9.824, 8.646, 15.834], [6.994, 4.958, 19.056], [9.782, 1.228, 22.039], [5.974, 1.228, 23.568], [7.118, 6.478, 23.142], [3.246, 2.862, 19.428], [3.166, 8.228, 23.513], [3.21, 6.409, 19.395], [3.166, 1.229, 23.508], [4.394, 8.151, 19.839], [8.413, 4.729, 23.511], [4.532, 4.729, 22.039], [9.443, 4.748, 19.894], [8.417, 8.228, 23.515], [8.366, 9.979, 21.557], [6.113, 4.611, 17.203], [5.646, 2.978, 21.754], [3.117, 6.478, 21.556], [5.975, 8.23, 23.566], [1.783, 4.108, 15.656], [0.393, 9.977, 21.753], [1.603, 6.865, 17.02], [4.534, 1.228, 22.037], [7.12, 9.978, 23.144], [5.645, 6.48, 21.752], [8.428, 0.857, 15.51], [4.207, 9.592, 17.819], [8.972, 6.752, 15.813], [0.691, 4.92, 17.313], [7.261, 3.989, 15.256], [3.508, 10.152, 12.658], [5.023, 0.157, 12.607], [8.53, 5.933, 13.975], [6.004, 5.629, 13.663], [5.463, 8.9, 15.932], [9.617, 10.116, 18.116], [10.097, 5.742, 13.499], [4.976, 1.625, 13.287], [4.552, 3.29, 17.793], [9.566, 4.736, 16.181], [8.788, 2.76, 16.002], [0.542, 4.801, 11.609], [3.462, 5.012, 11.562], [7.089, 6.542, 16.732], [9.628, 10.196, 14.453]]}, "structure_after_r2SCAN": {"cell_angstrom": [10.5, 10.5, 29.0], "elements": "Si O Si O Si O Si Si O O O Si O Si O O O Si O O O O Si O Si O O O O Si O O O O O O Si Si Si Si Si O O O O O Si O O O O O O O O O Si O O O Si Si O O O Si O Si O O Si Si O O Hf Hf O O Hf O Hf O O O O Hf Hf O Hf O Hf O O Hf O O O O O Hf O Hf O O O O Hf O O O O Hf O O Hf O O Hf Hf O O Hf O Hf Hf O Hf O O O Hf O O O Hf O O O O O O Hf Hf O O O Sn Sn O O Be O O O O Be O O O Sn Be Be O Sn", "tags": "01010000111111011111110110011001001011101000011110000010000101001101001012122112212112211222111221112121111122121111221112221212122122122212122211111111111111111111", "positions_angstrom": [[3.743, 9.258, 7.529], [6.239, 2.867, 10.913], [0.996, 9.025, 6.687], [3.677, 2.409, 11.197], [5.669, 6.847, 7.695], [3.729, 0.395, 7.742], [1.188, 6.043, 6.368], [9.689, 3.949, 6.136], [1.127, 10.221, 13.487], [1.688, 9.842, 10.813], [4.211, 4.084, 13.006], [8.7, 1.234, 9.587], [1.267, 7.425, 10.255], [1.427, 6.834, 11.707], [6.398, 7.084, 9.12], [6.408, 9.9, 11.916], [2.338, 5.514, 11.75], [4.871, 9.529, 16.151], [2.033, 7.981, 12.749], [8.708, -0.057, 10.564], [0.822, 5.989, 14.896], [10.585, 6.154, 12.251], [3.985, 4.706, 6.489], [0.278, 1.99, 14.857], [4.843, 5.007, 14.233], [5.349, 4.508, 5.563], [6.988, 3.467, 7.397], [8.756, 2.643, 10.422], [2.703, 2.115, 13.73], [10.188, 5.199, 8.802], [9.614, 4.097, 7.764], [0.716, 3.94, 13.139], [8.946, 6.193, 9.086], [3.477, 3.138, 6.728], [4.815, 0.623, 15.934], [4.702, 2.614, 8.809], [7.701, 4.523, 13.946], [7.884, 9.412, 11.575], [4.806, 3.206, 10.256], [4.295, 1.884, 7.425], [7.654, 3.598, 11.132], [2.595, 9.152, 6.379], [4.532, 5.652, 7.739], [8.241, 4.316, 5.431], [0.747, 9.041, 8.298], [4.501, 4.756, 10.407], [2.18, 9.689, 12.365], [7.96, 7.881, 10.966], [0.261, 4.541, 10.155], [8.18, 1.117, 6.393], [0.695, 7.567, 6.02], [9.844, 1.242, 8.402], [0.072, 10.287, 6.199], [0.232, 5.026, 5.55], [8.798, 9.308, 12.927], [2.716, 5.594, 5.964], [6.854, 4.629, 6.246], [5.634, 1.477, 6.612], [7.288, 1.22, 8.804], [8.019, 3.546, 12.728], [9.772, 1.103, 6.751], [1.393, 2.958, 14.24], [5.046, 8.304, 7.192], [3.22, 8.6, 8.922], [7.474, 5.181, 10.81], [7.689, 6.607, 10.006], [6.85, 6.189, 6.755], [1.731, 8.796, 9.55], [0.929, 5.877, 7.979], [10.278, 2.436, 5.952], [4.008, 2.381, 12.768], [7.044, 1.832, 7.307], [2.332, 9.568, 17.938], [3.841, 2.461, 21.562], [1.225, 0.702, 18.407], [2.592, 5.952, 23.149], [6.695, 4.207, 23.572], [10.238, 6.442, 17.72], [3.755, 9.443, 19.464], [1.445, 4.203, 23.575], [2.592, 2.455, 23.148], [5.046, 0.682, 19.883], [9.09, 2.454, 21.563], [7.883, 0.669, 19.361], [3.545, 8.923, 15.434], [10.504, 7.703, 22.044], [7.842, 2.455, 23.149], [4.99, 4.086, 15.55], [9.01, 2.326, 19.363], [1.448, 7.703, 23.569], [5.254, 7.707, 22.044], [6.369, 9.456, 21.759], [4.73, 4.161, 19.979], [6.272, 7.598, 17.728], [2.548, 0.744, 19.878], [1.447, 0.705, 23.572], [9.089, 5.958, 21.562], [10.356, 0.784, 19.978], [3.845, 6.245, 14.409], [8.918, 9.555, 19.486], [3.888, 4.208, 23.521], [9.06, 5.951, 19.451], [1.118, 5.951, 21.759], [5.142, 5.929, 17.756], [2.579, 7.622, 19.574], [7.934, 2.858, 17.694], [1.103, 7.967, 18.287], [10.295, 7.716, 19.945], [1.12, 2.455, 21.758], [3.839, 9.454, 21.561], [7.881, 7.931, 18.881], [10.505, 4.203, 22.046], [2.418, 4.809, 18.478], [10.336, 2.048, 17.791], [3.992, 2.366, 16.176], [2.754, 1.957, 17.672], [9.139, 0.708, 23.52], [2.591, 9.453, 23.146], [2.411, 7.471, 14.857], [10.258, 8.323, 15.402], [7.419, 5.068, 18.95], [10.505, 0.706, 22.045], [6.697, 0.705, 23.574], [7.841, 5.956, 23.148], [3.999, 2.274, 19.413], [3.889, 7.705, 23.519], [3.876, 5.916, 19.38], [3.889, 0.707, 23.514], [5.112, 7.687, 19.816], [9.136, 4.206, 23.517], [5.254, 4.206, 22.045], [9.985, 4.213, 19.86], [9.14, 7.706, 23.521], [9.089, 9.457, 21.563], [6.607, 4.333, 17.23], [6.368, 2.456, 21.76], [3.84, 5.956, 21.562], [6.698, 7.708, 23.571], [2.228, 3.658, 15.537], [1.116, 9.454, 21.759], [2.159, 6.921, 16.809], [5.257, 0.705, 22.043], [7.843, 9.456, 23.15], [6.368, 5.957, 21.757], [8.708, 0.585, 15.579], [4.889, 9.221, 17.797], [9.383, 6.514, 15.815], [1.35, 4.996, 16.816], [7.631, 3.65, 15.334], [3.7, 10.045, 12.532], [5.193, 0.058, 12.535], [8.956, 5.558, 14.085], [6.343, 5.399, 13.791], [6.183, 8.597, 15.934], [10.337, 9.591, 18.06], [10.526, 5.381, 13.606], [5.216, 1.505, 13.242], [5.142, 2.879, 17.728], [9.991, 4.359, 16.382], [9.214, 2.447, 16.107], [0.723, 4.661, 11.571], [3.691, 4.92, 11.609], [7.529, 6.26, 16.563], [9.833, 10.022, 14.374]]}, "run_times": ["melt and quench of 2 cells with the learned potential PET-MAD, 64 runs (164 atoms): 2,167 to 7,486 s each on 4 vCPUs (AMD EPYC, Intel Xeon).", "r²SCAN relaxation, 128 runs (164 atoms): 135 to 988 s each on 16 vCPUs (AMD EPYC, Intel Xeon).", "HSE06 single point, 4 runs (164 atoms): 730 to 1,393 s each on 16 vCPUs (AMD EPYC, Intel Xeon)."]}